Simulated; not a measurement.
{"formula": "Ba2TiSi2O8", "space_group": "P4bm", "property": "vacancy", "of": {"defect": "Ti vacancy", "charge": 0}, "method": {"name": "r²SCAN supercell, relaxed in a fixed cell", "program": "dft", "known_error": "In 25 pure metals the vacancy's energy was 0.3 eV from the measured one on average and up to 1.1 eV off, and five vacancies other than O's in compounds with a gap were 0.2 to 1.1 eV too low; no alloy or metallic compound was checked, and of magnetic compounds only two oxides, whose O vacancies were 0.3 and 0.9 eV too high."}, "notes": ["Only the neutral defect was calculated, though in a crystal with a gap a charged one may cost less.", "The remaining notes are on the crystal's structure and ground state.", "In a wide-gap oxide of Ti, V, Nb, Ta, Mo or W, the gap in r²SCAN is typically 0 to 15% below the measured edge of absorption, by our tests."], "caution": "Some of these results are doubtful; see the notes after them.", "values": {"formation_energy_with_its_atom_put_in_its_element_eV": null, "element_as": null, "change_of_net_moment_muB": null}, "structure": {"cell": {"a": 8.552, "c": 5.214}, "sites": [["Ba", "4c", 0.1731, 0.6731, 0], ["Ti", "2a", 0, 0, 0.4596], ["Si", "4c", 0.3719, 0.8719, 0.4831], ["O", "2a", 0, 0, 0.7833], ["O", "2b", 0.5, 0, 0.3673], ["O", "4c", 0.3736, 0.8736, 0.7884], ["O", "8d", 0.0772, 0.2073, 0.3518]], "relaxed_in": "r²SCAN", "starting_structure": "a measured one from the Crystallography Open Database"}, "ground_state": {"method": "r²SCAN", "program": "dft", "energy_above_hull_meV_per_atom": 0, "magnetic_order": "none"}, "notes_on_the_results": {"notes": ["Those differ slightly, which adds to the error of any difference between the runs, and can by itself fail a check.", "Its energy isn't settled. Of the 43 atoms over 5.0 Å away, it moves 1 by more than the 0.5 Å that is allowed. The largest such move is O's 0.54 Å, so the supercell may be too small for it, or the crystal unstable. In a supercell of 78 atoms that repeats every 10.0 Å, the calculation gave 13.95 eV for the vacancy, against ω-Ti (space group P6/mmm, lower in r²SCAN than its usual form). The vacancy is set against the supercell relaxed without it, which lies 0.02 eV under the undistorted crystal. A lone vacancy's energy in this crystal may be very different, so nothing here counts as a value. A learned potential (PET-OMat) gave DFT its first guess. Seven further starting structures for DFT had a new bond or two between the vacancy's anions, or one anion moved into the empty site. Those gave no clearly lower form."]}, "run_times": {"this_property": ["The learned potential PET-OMat, relaxations of a supercell with a vacancy (77 atoms, 1 defect position): 3.5 min on 16 vCPUs (Intel Xeon).", "r²SCAN relaxation in a fixed cell, 12 runs (9 k-points): from 35 s (78 atoms, 6 steps) to 2.6 min (77 atoms, 24 steps) on 16 vCPUs (AMD EPYC), summing to 22 min.", "r²SCAN single point, 21 runs: from 23 s (77 atoms, 9 k-points) to 56 s (77 atoms, 9 k-points, spin-polarised) on 16 vCPUs (AMD EPYC), summing to 14 min.", "r²SCAN single point, 2 runs (26 atoms): 18 s (27 k-points) and 25 s (48 k-points) on 4 vCPUs (AMD EPYC).", "r²SCAN single point, 3 runs (77 atoms, 9 k-points, spin-polarised): 2.1 to 4.1 min each on 16 vCPUs (AMD EPYC), summing to 9.1 min.", "Together these used 13 vCPU-hours.", "Its runs, timed or not, include those on the perfect crystal, but not any shared ones behind its element's energy."]}}